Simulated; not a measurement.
{"material": "amorphous Be₀.₆Zr₀.₄O₁.₄ on 4H-SiC", "family": "amorphous insulators on GaN and silicon carbide", "design": {"channel": "4H-SiC", "host": "Be", "guest": "Zr", "share": 0.4, "nitrogen": 0}, "what": "one periodic stack of amorphous Be₀.₆Zr₀.₄O₁.₄ and 4H-SiC(0001), with two interfaces", "formula": "Be27Zr18C120H24O75Si120", "method": "Quenched from the melt with the learned potential PET-MAD, and partly relaxed in r²SCAN with the channel's inner planes held. The barriers use this stack's line-up, HSE06 edges for the channel, and dielectric-dependent PBE0 edges for the vibrating glass. The channel is two mirrored halves, whose backs are capped with hydrogen and face each other across a gap.", "check_against_measurements": {"summary": "Barriers for holes were compared with 18 photoemission values from three groups, mostly of simple oxides on GaN. A change of insulator within one group's values was 0.63 eV off, against 1.03 eV for predicting no change, but among the metal oxides alone it was hardly better than predicting no change. Barriers for electrons failed the same check (1.6 eV off, no better than no change), and oxynitrides, the interface's own dipole and the other properties are unchecked.", "properties": {"barrier for holes": {"bar": "missed, with an error in a change of 0.63 eV, where 0.5 was allowed and predicting no change gives 1.03", "least_change_taken_as_resolved": "0.65 eV"}}, "failed": {"barrier for electrons": "an error in a change of 1.63 eV, against a bar of 0.50 and 1.60 for predicting no change"}}, "known_limit": "Against 12 measured cases on GaN and SiC, ten of this method's conduction edges were within about 0.8 eV, as often high as low. MgO's was about 3 eV too low, and that of an oxide of Al and Ti 1.5 eV too high. So a change in the barrier for electrons between insulators was no better than predicting none.", "caveats": ["By our own rule, a cell is partly crystallised if its cations' strongest Bragg peak is over half a perfect crystal's. Glassy ones have 0.15 to 0.4 of it, and some lie between.", "The hybrid's gaps of these glasses can miss those of real films by about 2 eV either way. Silica's is 9.9 eV against a measured 8.9 (Afanas'ev and Stesmans, 2000), and MgO's barriers on GaN are 2.3 eV for holes and 0.1 for electrons, against a measured 1.2 and 2.8 (Supardan and colleagues, 2019)."], "quench_ps": 13.8, "partly_crystallised": false, "strongest_bragg_peak_of_the_cations": 0.17, "barriers_ev": {"electrons": 1.047, "holes": 2.264}, "r2scan_gap_at_one_k_point_ev": 2.573, "largest_force_left_ev_angstrom": 0.099, "structure_from_learned_potential": {"lattice_angstrom": [[9.228, 5.328, 0.0], [-9.228, 5.328, 0.0], [0.0, 0.0, 43.161]], "sites_fractional": [["Si", 0.9989, 0.4988, 0.6349], ["Si", 0.1626, 0.8423, 0.6352], ["Si", 0.9948, 0.0026, 0.6358], ["Si", 0.1641, 0.3342, 0.6352], ["Si", 0.3327, 0.6738, 0.6355], ["Si", 0.3317, 0.1695, 0.6345], ["Si", 0.5004, 0.498, 0.6366], ["Si", 0.6615, 0.8261, 0.6329], ["Si", 0.4979, 0.9994, 0.6331], ["Si", 0.6688, 0.3286, 0.6333], ["Si", 0.8304, 0.6593, 0.6364], ["Si", 0.8243, 0.1579, 0.6358], ["C", 0.1643, 0.6706, 0.6217], ["C", 0.3317, 0.0026, 0.62], ["C", 0.1641, 0.1674, 0.6205], ["C", 0.3335, 0.5033, 0.6221], ["C", 0.4972, 0.8327, 0.6195], ["C", 0.5005, 0.3328, 0.6211], ["C", 0.6653, 0.6605, 0.6204], ["C", 0.8292, 0.9965, 0.6204], ["C", 0.6643, 0.1627, 0.6189], ["C", 0.8336, 0.4975, 0.6197], ["C", 0.9931, 0.8333, 0.6214], ["C", 0.9953, 0.3293, 0.6213], ["Si", 0.1662, 0.6676, 0.577], ["Si", 0.3329, 0.0006, 0.5764], ["Si", 0.166, 0.1667, 0.5767], ["Si", 0.3338, 0.501, 0.5773], ["Si", 0.4992, 0.8329, 0.5761], ["Si", 0.5001, 0.3335, 0.5768], ["Si", 0.6665, 0.6649, 0.5767], ["Si", 0.8331, 0.9996, 0.5766], ["Si", 0.6667, 0.1661, 0.5759], ["Si", 0.8335, 0.4998, 0.5764], ["Si", 0.9982, 0.8331, 0.5771], ["Si", 0.9987, 0.3322, 0.577], ["C", 0.1667, 0.5, 0.5621], ["C", 0.3333, 0.8333, 0.5621], ["C", 0.1667, 1.0, 0.5621], ["C", 0.3333, 0.3333, 0.5621], ["C", 0.5, 0.6667, 0.5621], ["C", 0.5, 0.1667, 0.5621], ["C", 0.6667, 0.5, 0.5621], ["C", 0.8333, 0.8333, 0.5621], ["C", 0.6667, 1.0, 0.5621], ["C", 0.8333, 0.3333, 0.5621], ["C", 0.0, 0.6667, 0.5621], ["C", 0.0, 0.1667, 0.5621], ["Si", 0.1667, 0.5, 0.5183], ["Si", 0.3333, 0.8333, 0.5183], ["Si", 0.1667, 1.0, 0.5183], ["Si", 0.3333, 0.3333, 0.5183], ["Si", 0.5, 0.6667, 0.5183], ["Si", 0.5, 0.1667, 0.5183], ["Si", 0.6667, 0.5, 0.5183], ["Si", 0.8333, 0.8333, 0.5183], ["Si", 0.6667, 1.0, 0.5183], ["Si", 0.8333, 0.3333, 0.5183], ["Si", 0.0, 0.6667, 0.5183], ["Si", 0.0, 0.1667, 0.5183], ["C", 0.1667, 0.6667, 0.5036], ["C", 0.3333, 0.0, 0.5036], ["C", 0.1667, 0.1667, 0.5036], ["C", 0.3333, 0.5, 0.5036], ["C", 0.5, 0.8333, 0.5036], ["C", 0.5, 0.3333, 0.5036], ["C", 0.6667, 0.6667, 0.5036], ["C", 0.8333, 0.0, 0.5036], ["C", 0.6667, 0.1667, 0.5036], ["C", 0.8333, 0.5, 0.5036], ["C", 0.0, 0.8333, 0.5036], ["C", 0.0, 0.3333, 0.5036], ["Si", 0.1667, 0.6667, 0.4599], ["Si", 0.3333, 0.0, 0.4599], ["Si", 0.1667, 0.1667, 0.4599], ["Si", 0.3333, 0.5, 0.4599], ["Si", 0.5, 0.8333, 0.4599], ["Si", 0.5, 0.3333, 0.4599], ["Si", 0.6667, 0.6667, 0.4599], ["Si", 0.8333, 0.0, 0.4599], ["Si", 0.6667, 0.1667, 0.4599], ["Si", 0.8333, 0.5, 0.4599], ["Si", 0.0, 0.8333, 0.4599], ["Si", 0.0, 0.3333, 0.4599], ["C", 1.0, 0.5, 0.4455], ["C", 0.1667, 0.8333, 0.4455], ["C", 0.0, 0.0, 0.4455], ["C", 0.1667, 0.3333, 0.4455], ["C", 0.3333, 0.6667, 0.4455], ["C", 0.3333, 0.1667, 0.4455], ["C", 0.5, 0.5, 0.4455], ["C", 0.6667, 0.8333, 0.4455], ["C", 0.5, 1.0, 0.4455], ["C", 0.6667, 0.3333, 0.4455], ["C", 0.8333, 0.6667, 0.4455], ["C", 0.8333, 0.1667, 0.4455], ["Si", 1.0, 0.5, 0.4016], ["Si", 0.1667, 0.8333, 0.4016], ["Si", 0.0, 0.0, 0.4016], ["Si", 0.1667, 0.3333, 0.4016], ["Si", 0.3333, 0.6667, 0.4016], ["Si", 0.3333, 0.1667, 0.4016], ["Si", 0.5, 0.5, 0.4016], ["Si", 0.6667, 0.8333, 0.4016], ["Si", 0.5, 1.0, 0.4016], ["Si", 0.6667, 0.3333, 0.4016], ["Si", 0.8333, 0.6667, 0.4016], ["Si", 0.8333, 0.1667, 0.4016], ["C", 0.1667, 0.6667, 0.387], ["C", 0.3333, 0.0, 0.387], ["C", 0.1667, 0.1667, 0.387], ["C", 0.3333, 0.5, 0.387], ["C", 0.5, 0.8333, 0.387], ["C", 0.5, 0.3333, 0.387], ["C", 0.6667, 0.6667, 0.387], ["C", 0.8333, 0.0, 0.387], ["C", 0.6667, 0.1667, 0.387], ["C", 0.8333, 0.5, 0.387], ["C", 0.0, 0.8333, 0.387], ["C", 0.0, 0.3333, 0.387], ["H", 0.1667, 0.6667, 0.3622], ["H", 0.3333, 0.0, 0.3622], ["H", 0.1667, 0.1667, 0.3622], ["H", 0.3333, 0.5, 0.3622], ["H", 0.5, 0.8333, 0.3622], ["H", 0.5, 0.3333, 0.3622], ["H", 0.6667, 0.6667, 0.3622], ["H", 0.8333, 0.0, 0.3622], ["H", 0.6667, 0.1667, 0.3622], ["H", 0.8333, 0.5, 0.3622], ["H", 0.0, 0.8333, 0.3622], ["H", 0.0, 0.3333, 0.3622], ["Si", 0.0128, 0.5039, 0.9988], ["Si", 0.1581, 0.8303, 0.9994], ["Si", 0.0001, 0.004, 0.9996], ["Si", 0.1704, 0.336, 0.002], ["Si", 0.339, 0.6708, 0.0026], ["Si", 0.3338, 0.1699, 0.9989], ["Si", 0.503, 0.5022, 0.9985], ["Si", 0.6695, 0.8385, 0.9993], ["Si", 0.4974, 0.9965, 0.9984], ["Si", 0.6709, 0.3401, 0.9973], ["Si", 0.8343, 0.6706, 0.0003], ["Si", 0.8317, 0.1693, 0.0], ["C", 0.1702, 0.6714, 0.0152], ["C", 0.3304, 0.999, 0.0122], ["C", 0.1673, 0.1677, 0.0146], ["C", 0.3378, 0.5025, 0.0155], ["C", 0.5041, 0.8374, 0.0154], ["C", 0.5026, 0.3358, 0.0136], ["C", 0.6669, 0.669, 0.0139], ["C", 0.8347, 0.0037, 0.0144], ["C", 0.663, 0.1684, 0.0131], ["C", 0.8405, 0.5038, 0.0127], ["C", 0.9983, 0.837, 0.0152], ["C", 0.0013, 0.3346, 0.0144], ["Si", 0.1667, 0.6676, 0.0585], ["Si", 0.3329, 0.9997, 0.0573], ["Si", 0.1666, 0.1665, 0.0583], ["Si", 0.3347, 0.5003, 0.0587], ["Si", 0.5011, 0.8345, 0.0586], ["Si", 0.5007, 0.3338, 0.0576], ["Si", 0.6663, 0.6669, 0.0579], ["Si", 0.8336, 0.0005, 0.0581], ["Si", 0.6653, 0.167, 0.0575], ["Si", 0.8348, 0.5004, 0.0574], ["Si", 0.9996, 0.834, 0.0585], ["Si", 0.9999, 0.3337, 0.0583], ["C", 0.1667, 0.5, 0.0728], ["C", 0.3333, 0.8333, 0.0728], ["C", 0.1667, 1.0, 0.0728], ["C", 0.3333, 0.3333, 0.0728], ["C", 0.5, 0.6667, 0.0728], ["C", 0.5, 0.1667, 0.0728], ["C", 0.6667, 0.5, 0.0728], ["C", 0.8333, 0.8333, 0.0728], ["C", 0.6667, 1.0, 0.0728], ["C", 0.8333, 0.3333, 0.0728], ["C", 0.0, 0.6667, 0.0728], ["C", 0.0, 0.1667, 0.0728], ["Si", 0.1667, 0.5, 0.1167], ["Si", 0.3333, 0.8333, 0.1167], ["Si", 0.1667, 1.0, 0.1167], ["Si", 0.3333, 0.3333, 0.1167], ["Si", 0.5, 0.6667, 0.1167], ["Si", 0.5, 0.1667, 0.1167], ["Si", 0.6667, 0.5, 0.1167], ["Si", 0.8333, 0.8333, 0.1167], ["Si", 0.6667, 1.0, 0.1167], ["Si", 0.8333, 0.3333, 0.1167], ["Si", 0.0, 0.6667, 0.1167], ["Si", 0.0, 0.1667, 0.1167], ["C", 0.1667, 0.6667, 0.1313], ["C", 0.3333, 0.0, 0.1313], ["C", 0.1667, 0.1667, 0.1313], ["C", 0.3333, 0.5, 0.1313], ["C", 0.5, 0.8333, 0.1313], ["C", 0.5, 0.3333, 0.1313], ["C", 0.6667, 0.6667, 0.1313], ["C", 0.8333, 0.0, 0.1313], ["C", 0.6667, 0.1667, 0.1313], ["C", 0.8333, 0.5, 0.1313], ["C", 0.0, 0.8333, 0.1313], ["C", 0.0, 0.3333, 0.1313], ["Si", 0.1667, 0.6667, 0.175], ["Si", 0.3333, 0.0, 0.175], ["Si", 0.1667, 0.1667, 0.175], ["Si", 0.3333, 0.5, 0.175], ["Si", 0.5, 0.8333, 0.175], ["Si", 0.5, 0.3333, 0.175], ["Si", 0.6667, 0.6667, 0.175], ["Si", 0.8333, 0.0, 0.175], ["Si", 0.6667, 0.1667, 0.175], ["Si", 0.8333, 0.5, 0.175], ["Si", 0.0, 0.8333, 0.175], ["Si", 0.0, 0.3333, 0.175], ["C", 1.0, 0.5, 0.1895], ["C", 0.1667, 0.8333, 0.1895], ["C", 0.0, 0.0, 0.1895], ["C", 0.1667, 0.3333, 0.1895], ["C", 0.3333, 0.6667, 0.1895], ["C", 0.3333, 0.1667, 0.1895], ["C", 0.5, 0.5, 0.1895], ["C", 0.6667, 0.8333, 0.1895], ["C", 0.5, 1.0, 0.1895], ["C", 0.6667, 0.3333, 0.1895], ["C", 0.8333, 0.6667, 0.1895], ["C", 0.8333, 0.1667, 0.1895], ["Si", 1.0, 0.5, 0.2333], ["Si", 0.1667, 0.8333, 0.2333], ["Si", 0.0, 0.0, 0.2333], ["Si", 0.1667, 0.3333, 0.2333], ["Si", 0.3333, 0.6667, 0.2333], ["Si", 0.3333, 0.1667, 0.2333], ["Si", 0.5, 0.5, 0.2333], ["Si", 0.6667, 0.8333, 0.2333], ["Si", 0.5, 1.0, 0.2333], ["Si", 0.6667, 0.3333, 0.2333], ["Si", 0.8333, 0.6667, 0.2333], ["Si", 0.8333, 0.1667, 0.2333], ["C", 0.1667, 0.6667, 0.248], ["C", 0.3333, 0.0, 0.248], ["C", 0.1667, 0.1667, 0.248], ["C", 0.3333, 0.5, 0.248], ["C", 0.5, 0.8333, 0.248], ["C", 0.5, 0.3333, 0.248], ["C", 0.6667, 0.6667, 0.248], ["C", 0.8333, 0.0, 0.248], ["C", 0.6667, 0.1667, 0.248], ["C", 0.8333, 0.5, 0.248], ["C", 0.0, 0.8333, 0.248], ["C", 0.0, 0.3333, 0.248], ["H", 0.1667, 0.6667, 0.2727], ["H", 0.3333, 0.0, 0.2727], ["H", 0.1667, 0.1667, 0.2727], ["H", 0.3333, 0.5, 0.2727], ["H", 0.5, 0.8333, 0.2727], ["H", 0.5, 0.3333, 0.2727], ["H", 0.6667, 0.6667, 0.2727], ["H", 0.8333, 0.0, 0.2727], ["H", 0.6667, 0.1667, 0.2727], ["H", 0.8333, 0.5, 0.2727], ["H", 0.0, 0.8333, 0.2727], ["H", 0.0, 0.3333, 0.2727], ["O", 0.1672, 0.7519, 0.806], ["Be", 0.6502, 0.1515, 0.6862], ["O", 0.6979, 0.8735, 0.7762], ["Be", 0.9959, 0.0345, 0.9238], ["O", 0.7107, 0.3169, 0.8563], ["O", 0.0101, 0.7594, 0.7223], ["O", 0.4584, 0.9708, 0.7704], ["O", 0.682, 0.695, 0.9128], ["O", 0.7821, 0.9119, 0.7202], ["O", 0.9932, 0.8778, 0.9128], ["O", 0.3301, 0.695, 0.6745], ["O", 0.4757, 0.5823, 0.7943], ["O", 0.5055, 0.3584, 0.9061], ["O", 0.151, 0.4831, 0.8109], ["Be", 0.9411, 0.2908, 0.747], ["O", 0.5602, 0.0898, 0.9011], ["O", 0.8471, 0.0184, 0.9076], ["Be", 0.7925, 0.8247, 0.7526], ["O", 0.7215, 0.6659, 0.7331], ["Be", 0.8479, 0.6449, 0.7163], ["O", 0.7682, 0.5598, 0.8793], ["O", 0.491, 0.217, 0.781], ["O", 0.3049, 0.819, 0.8661], ["O", 0.949, 0.5865, 0.9171], ["O", 0.2893, 0.0735, 0.8817], ["Zr", 0.912, 0.4511, 0.8803], ["Be", 0.0397, 0.8954, 0.74], ["O", 0.852, 0.2609, 0.902], ["O", 0.758, 0.6898, 0.8287], ["Zr", 0.2837, 0.5002, 0.7732], ["O", 0.999, 0.9906, 0.9614], ["O", 0.8174, 0.1658, 0.9628], ["Be", 0.3927, 0.834, 0.7451], ["Zr", 0.6066, 0.7622, 0.8165], ["O", 0.9086, 0.1631, 0.7264], ["O", 0.5092, 0.5002, 0.9599], ["Zr", 0.6843, 0.348, 0.7505], ["O", 0.084, 0.0591, 0.8246], ["O", 0.6416, 0.797, 0.6695], ["Be", 0.4794, 0.0809, 0.7972], ["O", 0.1349, 0.1856, 0.9079], ["O", 0.6053, 0.1376, 0.7222], ["O", 0.5167, 0.8459, 0.7216], ["O", 0.8251, 0.6229, 0.6735], ["Zr", 0.5091, 0.2043, 0.8756], ["O", 0.0879, 0.4307, 0.7425], ["Zr", 0.578, 0.6909, 0.7087], ["Be", 0.6055, 0.7551, 0.9329], ["Be", 0.3273, 0.7917, 0.7943], ["O", 0.4902, 0.3643, 0.8375], ["O", 0.7482, 0.4883, 0.7838], ["Be", 0.1531, 0.8309, 0.7053], ["O", 0.1893, 0.3565, 0.9644], ["O", 0.3209, 0.1803, 0.673], ["O", 0.1251, 0.5012, 0.8698], ["O", 0.7953, 0.1288, 0.6734], ["O", 0.3126, 0.7006, 0.7654], ["O", 0.0258, 0.8197, 0.8564], ["Be", 0.141, 0.4067, 0.8429], ["Zr", 0.7068, 0.5233, 0.9284], ["Zr", 0.7025, 0.0294, 0.7453], ["O", 0.5078, 0.8085, 0.9162], ["Zr", 0.3255, 0.3262, 0.9319], ["Be", 0.9034, 0.1638, 0.8888], ["O", 0.2548, 0.3461, 0.8503], ["Zr", 0.0509, 0.8604, 0.8077], ["Zr", 0.3004, 0.2049, 0.8104], ["O", 0.8364, 0.6865, 0.9621], ["O", 0.9941, 0.2013, 0.8582], ["O", 0.1634, 0.3483, 0.6733], ["O", 0.1122, 0.8038, 0.9618], ["O", 0.7979, 0.9244, 0.8459], ["Be", 0.2139, 0.5087, 0.9503], ["Be", 0.4217, 0.8652, 0.6939], ["O", 0.2372, 0.744, 0.921], ["Zr", 0.6849, 0.0495, 0.9291], ["Be", 0.3899, 0.8066, 0.9423], ["Be", 0.8311, 0.4721, 0.6842], ["O", 0.9964, 0.4975, 0.6735], ["O", 0.3081, 0.8763, 0.7186], ["Be", 0.0854, 0.5871, 0.8171], ["O", 0.2895, 0.4997, 0.9177], ["O", 0.1642, 0.886, 0.6717], ["Be", 0.8841, 0.056, 0.6982], ["O", 0.5052, 0.0036, 0.6711], ["O", 0.4554, 0.8287, 0.8194], ["Zr", 0.7252, 0.4846, 0.8285], ["O", 0.3634, 0.5408, 0.7243], ["O", 0.0053, 0.0283, 0.6742], ["O", 0.8178, 0.4814, 0.7194], ["O", 0.2326, 0.0135, 0.7839], ["Be", 0.4094, 0.9122, 0.8413], ["O", 0.2555, 0.2963, 0.7789], ["O", 0.0632, 0.5186, 0.9617], ["Zr", 0.371, 0.0871, 0.7417], ["Be", 0.9487, 0.0589, 0.8395], ["Zr", 0.1788, 0.4986, 0.7014], ["Be", 0.4223, 0.4586, 0.8499], ["Be", 0.1413, 0.2333, 0.8741], ["O", 0.4885, 0.9673, 0.9604], ["Be", 0.16, 0.044, 0.6867], ["O", 0.4475, 0.0682, 0.8322], ["O", 0.4748, 0.6203, 0.8581], ["O", 0.9398, 0.536, 0.8338], ["Zr", 0.174, 0.8723, 0.8917], ["Zr", 0.8252, 0.7822, 0.8761], ["O", 0.1701, 0.0292, 0.7229], ["Be", 0.981, 0.8353, 0.9497], ["O", 0.9437, 0.8659, 0.769], ["O", 0.6897, 0.3163, 0.671], ["O", 0.4991, 0.4824, 0.6752], ["O", 0.6828, 0.3665, 0.9596], ["Be", 0.0839, 0.6538, 0.9411], ["O", 0.4785, 0.2939, 0.7239], ["O", 0.6719, 0.8509, 0.9616], ["O", 0.3417, 0.6671, 0.9648], ["Be", 0.4381, 0.3265, 0.692], ["O", 0.3261, 0.1825, 0.9613], ["O", 0.798, 0.2453, 0.7659], ["Zr", 0.3367, 0.6563, 0.8862]]}, "structure_after_r2scan": {"lattice_angstrom": [[9.228, 5.328, 0.0], [-9.228, 5.328, 0.0], [0.0, 0.0, 43.161]], "sites_fractional": [["Si", 0.9998, 0.4984, 0.6348], ["Si", 0.1639, 0.8413, 0.6354], ["Si", 0.9962, 0.002, 0.6359], ["Si", 0.165, 0.3336, 0.6351], ["Si", 0.3336, 0.6731, 0.6355], ["Si", 0.3324, 0.1687, 0.6345], ["Si", 0.5011, 0.4976, 0.6365], ["Si", 0.6624, 0.8258, 0.6332], ["Si", 0.4987, 0.9986, 0.6333], ["Si", 0.6694, 0.3283, 0.6334], ["Si", 0.8314, 0.6593, 0.6366], ["Si", 0.8258, 0.1578, 0.6358], ["C", 0.1652, 0.6701, 0.6217], ["C", 0.3327, 0.0019, 0.6202], ["C", 0.165, 0.167, 0.6205], ["C", 0.3342, 0.5027, 0.6221], ["C", 0.4984, 0.8325, 0.6195], ["C", 0.5012, 0.3324, 0.6211], ["C", 0.6663, 0.6607, 0.6205], ["C", 0.8302, 0.9961, 0.6206], ["C", 0.6649, 0.1624, 0.619], ["C", 0.8341, 0.4974, 0.6198], ["C", 0.9944, 0.8327, 0.6216], ["C", 0.9963, 0.3291, 0.6213], ["Si", 0.1663, 0.6675, 0.5771], ["Si", 0.3332, 0.0005, 0.5765], ["Si", 0.166, 0.1665, 0.5767], ["Si", 0.334, 0.501, 0.5773], ["Si", 0.4993, 0.8329, 0.5762], ["Si", 0.5003, 0.3333, 0.5768], ["Si", 0.6668, 0.6649, 0.5768], ["Si", 0.8332, 0.9994, 0.5767], ["Si", 0.6666, 0.1658, 0.576], ["Si", 0.8336, 0.4997, 0.5764], ["Si", 0.9982, 0.8329, 0.5772], ["Si", 0.9987, 0.332, 0.577], ["C", 0.1667, 0.5, 0.5621], ["C", 0.3333, 0.8333, 0.5621], ["C", 0.1667, 1.0, 0.5621], ["C", 0.3333, 0.3333, 0.5621], ["C", 0.5, 0.6667, 0.5621], ["C", 0.5, 0.1667, 0.5621], ["C", 0.6667, 0.5, 0.5621], ["C", 0.8333, 0.8333, 0.5621], ["C", 0.6667, 1.0, 0.5621], ["C", 0.8333, 0.3333, 0.5621], ["C", 0.0, 0.6667, 0.5621], ["C", 0.0, 0.1667, 0.5621], ["Si", 0.1667, 0.5, 0.5183], ["Si", 0.3333, 0.8333, 0.5183], ["Si", 0.1667, 1.0, 0.5183], ["Si", 0.3333, 0.3333, 0.5183], ["Si", 0.5, 0.6667, 0.5183], ["Si", 0.5, 0.1667, 0.5183], ["Si", 0.6667, 0.5, 0.5183], ["Si", 0.8333, 0.8333, 0.5183], ["Si", 0.6667, 1.0, 0.5183], ["Si", 0.8333, 0.3333, 0.5183], ["Si", 0.0, 0.6667, 0.5183], ["Si", 0.0, 0.1667, 0.5183], ["C", 0.1667, 0.6667, 0.5036], ["C", 0.3333, 0.0, 0.5036], ["C", 0.1667, 0.1667, 0.5036], ["C", 0.3333, 0.5, 0.5036], ["C", 0.5, 0.8333, 0.5036], ["C", 0.5, 0.3333, 0.5036], ["C", 0.6667, 0.6667, 0.5036], ["C", 0.8333, 0.0, 0.5036], ["C", 0.6667, 0.1667, 0.5036], ["C", 0.8333, 0.5, 0.5036], ["C", 0.0, 0.8333, 0.5036], ["C", 0.0, 0.3333, 0.5036], ["Si", 0.1667, 0.6667, 0.4599], ["Si", 0.3333, 0.0, 0.4599], ["Si", 0.1667, 0.1667, 0.4599], ["Si", 0.3333, 0.5, 0.4599], ["Si", 0.5, 0.8333, 0.4599], ["Si", 0.5, 0.3333, 0.4599], ["Si", 0.6667, 0.6667, 0.4599], ["Si", 0.8333, 0.0, 0.4599], ["Si", 0.6667, 0.1667, 0.4599], ["Si", 0.8333, 0.5, 0.4599], ["Si", 0.0, 0.8333, 0.4599], ["Si", 0.0, 0.3333, 0.4599], ["C", 1.0, 0.5, 0.4455], ["C", 0.1667, 0.8333, 0.4455], ["C", 0.0, 0.0, 0.4455], ["C", 0.1667, 0.3333, 0.4455], ["C", 0.3333, 0.6667, 0.4455], ["C", 0.3333, 0.1667, 0.4455], ["C", 0.5, 0.5, 0.4455], ["C", 0.6667, 0.8333, 0.4455], ["C", 0.5, 1.0, 0.4455], ["C", 0.6667, 0.3333, 0.4455], ["C", 0.8333, 0.6667, 0.4455], ["C", 0.8333, 0.1667, 0.4455], ["Si", 1.0, 0.5, 0.4016], ["Si", 0.1667, 0.8333, 0.4016], ["Si", 0.0, 0.0, 0.4016], ["Si", 0.1667, 0.3333, 0.4016], ["Si", 0.3333, 0.6667, 0.4016], ["Si", 0.3333, 0.1667, 0.4016], ["Si", 0.5, 0.5, 0.4016], ["Si", 0.6667, 0.8333, 0.4016], ["Si", 0.5, 1.0, 0.4016], ["Si", 0.6667, 0.3333, 0.4016], ["Si", 0.8333, 0.6667, 0.4016], ["Si", 0.8333, 0.1667, 0.4016], ["C", 0.1667, 0.6667, 0.387], ["C", 0.3333, 0.0, 0.387], ["C", 0.1667, 0.1667, 0.387], ["C", 0.3333, 0.5, 0.387], ["C", 0.5, 0.8333, 0.387], ["C", 0.5, 0.3333, 0.387], ["C", 0.6667, 0.6667, 0.387], ["C", 0.8333, 0.0, 0.387], ["C", 0.6667, 0.1667, 0.387], ["C", 0.8333, 0.5, 0.387], ["C", 0.0, 0.8333, 0.387], ["C", 0.0, 0.3333, 0.387], ["H", 0.1667, 0.6667, 0.3622], ["H", 0.3333, 0.0, 0.3622], ["H", 0.1667, 0.1667, 0.3622], ["H", 0.3333, 0.5, 0.3622], ["H", 0.5, 0.8333, 0.3622], ["H", 0.5, 0.3333, 0.3622], ["H", 0.6667, 0.6667, 0.3622], ["H", 0.8333, 0.0, 0.3622], ["H", 0.6667, 0.1667, 0.3622], ["H", 0.8333, 0.5, 0.3622], ["H", 0.0, 0.8333, 0.3622], ["H", 0.0, 0.3333, 0.3622], ["Si", 0.0126, 0.5022, 0.9991], ["Si", 0.1582, 0.8282, 0.9998], ["Si", 0.0001, 0.0017, 0.9997], ["Si", 0.17, 0.3343, 0.0022], ["Si", 0.3385, 0.6693, 0.0028], ["Si", 0.3337, 0.1683, 0.9993], ["Si", 0.5025, 0.5005, 0.999], ["Si", 0.6693, 0.8366, 0.9997], ["Si", 0.4973, 0.9946, 0.9986], ["Si", 0.6705, 0.3381, 0.9978], ["Si", 0.8339, 0.6684, 0.0006], ["Si", 0.8316, 0.1671, 0.0003], ["C", 0.1702, 0.6698, 0.0155], ["C", 0.3305, 0.9977, 0.0122], ["C", 0.167, 0.1661, 0.0146], ["C", 0.3373, 0.5012, 0.0156], ["C", 0.5039, 0.8355, 0.0155], ["C", 0.5024, 0.3342, 0.0137], ["C", 0.6668, 0.6674, 0.0139], ["C", 0.8349, 0.002, 0.0144], ["C", 0.6632, 0.1669, 0.0131], ["C", 0.8403, 0.5022, 0.0128], ["C", 0.9981, 0.8351, 0.0153], ["C", 0.0007, 0.3325, 0.0145], ["Si", 0.1668, 0.6674, 0.0586], ["Si", 0.3328, 0.9994, 0.0574], ["Si", 0.1664, 0.1661, 0.0583], ["Si", 0.3347, 0.5002, 0.0588], ["Si", 0.501, 0.834, 0.0586], ["Si", 0.5005, 0.3335, 0.0577], ["Si", 0.6662, 0.6666, 0.058], ["Si", 0.8336, 0.0001, 0.0581], ["Si", 0.6652, 0.1666, 0.0575], ["Si", 0.8349, 0.5002, 0.0575], ["Si", 0.9995, 0.8337, 0.0585], ["Si", 0.9997, 0.3332, 0.0583], ["C", 0.1667, 0.5, 0.0728], ["C", 0.3333, 0.8333, 0.0728], ["C", 0.1667, 1.0, 0.0728], ["C", 0.3333, 0.3333, 0.0728], ["C", 0.5, 0.6667, 0.0728], ["C", 0.5, 0.1667, 0.0728], ["C", 0.6667, 0.5, 0.0728], ["C", 0.8333, 0.8333, 0.0728], ["C", 0.6667, 1.0, 0.0728], ["C", 0.8333, 0.3333, 0.0728], ["C", 0.0, 0.6667, 0.0728], ["C", 0.0, 0.1667, 0.0728], ["Si", 0.1667, 0.5, 0.1167], ["Si", 0.3333, 0.8333, 0.1167], ["Si", 0.1667, 1.0, 0.1167], ["Si", 0.3333, 0.3333, 0.1167], ["Si", 0.5, 0.6667, 0.1167], ["Si", 0.5, 0.1667, 0.1167], ["Si", 0.6667, 0.5, 0.1167], ["Si", 0.8333, 0.8333, 0.1167], ["Si", 0.6667, 1.0, 0.1167], ["Si", 0.8333, 0.3333, 0.1167], ["Si", 0.0, 0.6667, 0.1167], ["Si", 0.0, 0.1667, 0.1167], ["C", 0.1667, 0.6667, 0.1313], ["C", 0.3333, 0.0, 0.1313], ["C", 0.1667, 0.1667, 0.1313], ["C", 0.3333, 0.5, 0.1313], ["C", 0.5, 0.8333, 0.1313], ["C", 0.5, 0.3333, 0.1313], ["C", 0.6667, 0.6667, 0.1313], ["C", 0.8333, 0.0, 0.1313], ["C", 0.6667, 0.1667, 0.1313], ["C", 0.8333, 0.5, 0.1313], ["C", 0.0, 0.8333, 0.1313], ["C", 0.0, 0.3333, 0.1313], ["Si", 0.1667, 0.6667, 0.175], ["Si", 0.3333, 0.0, 0.175], ["Si", 0.1667, 0.1667, 0.175], ["Si", 0.3333, 0.5, 0.175], ["Si", 0.5, 0.8333, 0.175], ["Si", 0.5, 0.3333, 0.175], ["Si", 0.6667, 0.6667, 0.175], ["Si", 0.8333, 0.0, 0.175], ["Si", 0.6667, 0.1667, 0.175], ["Si", 0.8333, 0.5, 0.175], ["Si", 0.0, 0.8333, 0.175], ["Si", 0.0, 0.3333, 0.175], ["C", 1.0, 0.5, 0.1895], ["C", 0.1667, 0.8333, 0.1895], ["C", 0.0, 0.0, 0.1895], ["C", 0.1667, 0.3333, 0.1895], ["C", 0.3333, 0.6667, 0.1895], ["C", 0.3333, 0.1667, 0.1895], ["C", 0.5, 0.5, 0.1895], ["C", 0.6667, 0.8333, 0.1895], ["C", 0.5, 1.0, 0.1895], ["C", 0.6667, 0.3333, 0.1895], ["C", 0.8333, 0.6667, 0.1895], ["C", 0.8333, 0.1667, 0.1895], ["Si", 1.0, 0.5, 0.2333], ["Si", 0.1667, 0.8333, 0.2333], ["Si", 0.0, 0.0, 0.2333], ["Si", 0.1667, 0.3333, 0.2333], ["Si", 0.3333, 0.6667, 0.2333], ["Si", 0.3333, 0.1667, 0.2333], ["Si", 0.5, 0.5, 0.2333], ["Si", 0.6667, 0.8333, 0.2333], ["Si", 0.5, 1.0, 0.2333], ["Si", 0.6667, 0.3333, 0.2333], ["Si", 0.8333, 0.6667, 0.2333], ["Si", 0.8333, 0.1667, 0.2333], ["C", 0.1667, 0.6667, 0.248], ["C", 0.3333, 0.0, 0.248], ["C", 0.1667, 0.1667, 0.248], ["C", 0.3333, 0.5, 0.248], ["C", 0.5, 0.8333, 0.248], ["C", 0.5, 0.3333, 0.248], ["C", 0.6667, 0.6667, 0.248], ["C", 0.8333, 0.0, 0.248], ["C", 0.6667, 0.1667, 0.248], ["C", 0.8333, 0.5, 0.248], ["C", 0.0, 0.8333, 0.248], ["C", 0.0, 0.3333, 0.248], ["H", 0.1667, 0.6667, 0.2727], ["H", 0.3333, 0.0, 0.2727], ["H", 0.1667, 0.1667, 0.2727], ["H", 0.3333, 0.5, 0.2727], ["H", 0.5, 0.8333, 0.2727], ["H", 0.5, 0.3333, 0.2727], ["H", 0.6667, 0.6667, 0.2727], ["H", 0.8333, 0.0, 0.2727], ["H", 0.6667, 0.1667, 0.2727], ["H", 0.8333, 0.5, 0.2727], ["H", 0.0, 0.8333, 0.2727], ["H", 0.0, 0.3333, 0.2727], ["O", 0.1608, 0.7376, 0.8071], ["Be", 0.6542, 0.1522, 0.6858], ["O", 0.7029, 0.8733, 0.7762], ["Be", 0.9983, 0.0287, 0.924], ["O", 0.7097, 0.3122, 0.8586], ["O", 0.015, 0.7575, 0.7226], ["O", 0.4801, 0.9798, 0.7685], ["O", 0.6807, 0.6901, 0.9129], ["O", 0.7845, 0.91, 0.7202], ["O", 0.995, 0.8708, 0.9128], ["O", 0.3313, 0.6936, 0.6745], ["O", 0.4809, 0.5802, 0.7925], ["O", 0.5048, 0.3524, 0.9065], ["O", 0.1572, 0.4816, 0.8105], ["Be", 0.9454, 0.289, 0.7465], ["O", 0.5574, 0.0824, 0.9023], ["O", 0.8474, 0.0078, 0.9077], ["Be", 0.7964, 0.8252, 0.7523], ["O", 0.7253, 0.6644, 0.7333], ["Be", 0.8526, 0.6453, 0.7159], ["O", 0.7713, 0.5576, 0.8798], ["O", 0.4944, 0.2149, 0.7807], ["O", 0.3093, 0.817, 0.866], ["O", 0.95, 0.5781, 0.9174], ["O", 0.2853, 0.0668, 0.8798], ["Zr", 0.9139, 0.4419, 0.8812], ["Be", 0.0442, 0.8936, 0.74], ["O", 0.8514, 0.2493, 0.902], ["O", 0.748, 0.6783, 0.8299], ["Zr", 0.2888, 0.495, 0.7715], ["O", 0.9998, 0.9856, 0.9614], ["O", 0.8172, 0.1623, 0.9629], ["Be", 0.3991, 0.834, 0.7463], ["Zr", 0.6081, 0.7569, 0.8159], ["O", 0.9138, 0.1613, 0.7264], ["O", 0.5088, 0.4986, 0.9603], ["Zr", 0.691, 0.3495, 0.751], ["O", 0.0882, 0.0542, 0.8242], ["O", 0.6435, 0.7974, 0.6698], ["Be", 0.4833, 0.0768, 0.7965], ["O", 0.1356, 0.1803, 0.9083], ["O", 0.6111, 0.1406, 0.7215], ["O", 0.5192, 0.8422, 0.7218], ["O", 0.8266, 0.6232, 0.6738], ["Zr", 0.5074, 0.1961, 0.8765], ["O", 0.0915, 0.4291, 0.7421], ["Zr", 0.5819, 0.6887, 0.7085], ["Be", 0.6052, 0.7499, 0.9333], ["Be", 0.3121, 0.7593, 0.7974], ["O", 0.4909, 0.3586, 0.8379], ["O", 0.7537, 0.4844, 0.7849], ["Be", 0.1595, 0.8352, 0.7059], ["O", 0.1896, 0.3541, 0.9646], ["O", 0.3228, 0.1802, 0.6731], ["O", 0.1287, 0.4967, 0.8696], ["O", 0.7978, 0.1296, 0.6735], ["O", 0.3148, 0.6981, 0.766], ["O", 0.0237, 0.8128, 0.8556], ["Be", 0.1525, 0.4098, 0.8425], ["Zr", 0.7066, 0.5186, 0.9288], ["Zr", 0.7045, 0.0282, 0.7454], ["O", 0.5084, 0.8037, 0.9165], ["Zr", 0.3264, 0.3243, 0.9326], ["Be", 0.9029, 0.1521, 0.8888], ["O", 0.2562, 0.3412, 0.8507], ["Zr", 0.0555, 0.8575, 0.8072], ["Zr", 0.3052, 0.1999, 0.8105], ["O", 0.8363, 0.6824, 0.9621], ["O", 0.9947, 0.1903, 0.8588], ["O", 0.1655, 0.3471, 0.6733], ["O", 0.1114, 0.7982, 0.9623], ["O", 0.8011, 0.9192, 0.845], ["Be", 0.2146, 0.5062, 0.9507], ["Be", 0.4248, 0.8624, 0.6942], ["O", 0.2377, 0.7421, 0.9209], ["Zr", 0.6862, 0.0432, 0.9298], ["Be", 0.3907, 0.8045, 0.9424], ["Be", 0.8322, 0.4714, 0.6841], ["O", 0.9981, 0.4969, 0.6735], ["O", 0.3127, 0.8742, 0.7192], ["Be", 0.0795, 0.5735, 0.8175], ["O", 0.2902, 0.4982, 0.9181], ["O", 0.1671, 0.885, 0.672], ["Be", 0.8868, 0.0551, 0.6982], ["O", 0.5075, 0.0019, 0.6714], ["O", 0.4511, 0.8183, 0.8191], ["Zr", 0.7255, 0.4778, 0.8299], ["O", 0.3654, 0.5384, 0.724], ["O", 0.0078, 0.0273, 0.6745], ["O", 0.8228, 0.4816, 0.7195], ["O", 0.2414, 0.0059, 0.7846], ["Be", 0.4129, 0.9088, 0.8408], ["O", 0.2581, 0.292, 0.7795], ["O", 0.0648, 0.5163, 0.9621], ["Zr", 0.3821, 0.0878, 0.7409], ["Be", 0.9515, 0.0535, 0.8389], ["Zr", 0.1791, 0.4974, 0.7008], ["Be", 0.4236, 0.4522, 0.8505], ["Be", 0.1426, 0.2276, 0.8743], ["O", 0.489, 0.9647, 0.9606], ["Be", 0.1632, 0.0441, 0.6868], ["O", 0.4561, 0.065, 0.8318], ["O", 0.4729, 0.6135, 0.8579], ["O", 0.9366, 0.5206, 0.8347], ["Zr", 0.1735, 0.8658, 0.8906], ["Zr", 0.8238, 0.7769, 0.8763], ["O", 0.1766, 0.0252, 0.7229], ["Be", 0.9827, 0.8304, 0.9499], ["O", 0.9482, 0.8661, 0.7688], ["O", 0.6918, 0.3168, 0.6711], ["O", 0.5014, 0.4821, 0.6753], ["O", 0.6823, 0.364, 0.96], ["Be", 0.0853, 0.6505, 0.9413], ["O", 0.4822, 0.2943, 0.7237], ["O", 0.672, 0.848, 0.9618], ["O", 0.342, 0.6654, 0.9649], ["Be", 0.4412, 0.3262, 0.6918], ["O", 0.327, 0.1809, 0.9616], ["O", 0.8035, 0.2448, 0.7655], ["Zr", 0.3395, 0.6535, 0.8863]]}, "definitions": "The barrier for holes is the channel's valence edge less the insulator's, and that for electrons is the insulator's conduction edge less the channel's. By our own rule, the glass's valence edge passes over one filled level for every 20 anions, which in oxides usually puts it 0.2 to 0.7 eV under the highest, and with nitrogen can put it further. Its conduction edge passes over up to as many empty levels that are spread over fewer than ten atoms.", "run_times": ["r²SCAN and HSE06 on the channel's crystal (8 atoms): 8 s on 16 vCPUs (Intel Xeon).", "melt, quench and vibrations of the glass with PET-MAD, 6 runs (120 atoms): 2,564 to 3,360 s each on 4 vCPUs (AMD EPYC).", "r²SCAN relaxation of the glass in the DFT code, 6 runs (120 atoms): 174 to 343 s each on 16 vCPUs (AMD EPYC, Intel Xeon).", "levels of the glass in the DFT code, once with HSE06 and twice with dielectric-dependent PBE0, 6 runs (120 atoms): 174 to 747 s each on 16 vCPUs (AMD EPYC, Intel Xeon).", "melt and quench of the insulator on the channel with PET-MAD, 10 runs (288 atoms): 1,456 to 3,113 s each on 16 vCPUs (AMD EPYC).", "r²SCAN relaxation of the stack in the DFT code, 10 runs (384 atoms): 166 to 256 s each on 16 vCPUs (AMD EPYC, Intel Xeon)."]}